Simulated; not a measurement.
{"formula": "Mg(OH)2", "space_group": "P-3m1", "property": "spin–orbit splittings at the band edges", "method": {"name": "r²SCAN with spin–orbit coupling", "program": "dft", "known_error": "In our tests on 11 semiconductors with no atom heavier than tellurium, r²SCAN's split-off energies were typically 5% under the measured ones (in Carrier and Wei, arXiv:cond-mat/0403409), while its gaps are usually too narrow, and its spin splittings have had only one test against measurement (Sakano et al., arXiv:1205.3005)."}, "notes": ["The bands, and so the gap, were made self-consistent with spin–orbit coupling, with no atom moved.", "The crystal has an inversion, which with time reversal keeps every level twofold, so no band's spins are split.", "The remaining notes are on the crystal's structure and ground state.", "The gap in r²SCAN+rVV10 is typically 20 to 30% too narrow, by our tests."], "caution": "The crystal's structure or ground state is in some doubt; see the notes after the results.", "structure": {"cell": {"a": 3.134, "c": 4.612}, "sites": [["Mg", "1a", 0, 0, 0], ["O", "2d", "1/3", "2/3", 0.2249], ["H", "2d", "1/3", "2/3", 0.4333]], "relaxed_in": "r²SCAN+rVV10", "starting_structure": "a measured one from the Crystallography Open Database"}, "values": {"r²SCAN_gap_without_the_coupling_eV": 5.32, "r²SCAN_gap_with_the_coupling_eV": 5.31, "valence_top_at": "Γ", "conduction_bottom_at": "Γ", "valence_spin_splitting_meV": 0, "valence_spin_splitting_coefficient_α_eV_Å": 0, "conduction_spin_splitting_meV": 0, "conduction_spin_splitting_coefficient_α_eV_Å": 0}, "ground_state": {"method": "r²SCAN+rVV10", "program": "dft", "energy_above_hull_meV_per_atom": 0, "magnetic_order": "none"}, "notes_on_the_results": {"notes": ["Without the coupling, neither edge is a threefold level that lies clear of the other bands, so no split-off energy is given.", "The remaining notes are on the crystal's structure and ground state.", "Learned potentials relaxed some other structures of this formula and put them higher, and DFT didn't calculate them, so one may still be lower."]}, "run_times": {"this_property": ["r²SCAN single point, 2 runs (5 atoms): 4 s (288 k-points) and 5 s (1,176 k-points) on 4 vCPUs (AMD EPYC).", "r²SCAN single point with band energies, 2 runs (5 atoms, 288 k-points): 3 s (bands at 4 k-points) and 5 s (bands at 192 k-points) on 4 vCPUs (AMD EPYC).", "r²SCAN+SOC single point with band energies (5 atoms, 288 k-points, with a search for the band edges over many further k-points): 7 s on 4 vCPUs (AMD EPYC).", "Together these used 96 vCPU-seconds."]}}